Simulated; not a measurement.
{"formula": "CrSbSe3", "space_group": "Pnma", "property": "infrared spectrum", "method": {"name": "r²SCAN+rVV10, from the harmonic vibrations at Γ and the Born charges, with those charges from Berry phases, and with the electronic permittivity in PBEsol+U (U = 2.8 eV on Cr)", "program": "dft", "known_error": "In our tests of r²SCAN on 200 measured infrared and Raman lines of 41 crystals, half of the frequencies were within 1.6% and nine in ten within 7%, soft ones worst, but no intensity was compared with a measurement; none of those tests was on a magnet."}, "notes": ["By symmetry, the optical modes are 10Ag + 5B1g + 10B2g + 5B3g, seen in Raman spectra alone; 9B1u + 4B2u + 9B3u, seen in infrared spectra alone; and 5Au, seen in neither.", "Only a few kinds of bond are examined in naming a mode's motion, so it may also stretch others.", "The lines are at their harmonic, transverse frequencies. Stability away from Γ wasn't calculated. Intensities are areas, averaged over directions and for a mole of the formula as it's written. A relative one has the largest as 100, and is null where symmetry forbids the line. Brackets give the direction of the field that is absorbed. Only the main shares of the kinetic energy are given.", "The values leave out spin–orbit coupling.", "The remaining notes are on the crystal's structure and ground state.", "Without a U, the gap in r²SCAN+rVV10 of a compound with moments on an open d shell can be several times too narrow.", "r²SCAN+rVV10 can choose the wrong magnetic order, or give one to a crystal that really has none."], "caution": "Some of these results are doubtful; see the notes after them.", "structure": {"cell": {"a": 9.248, "b": 3.802, "c": 13.365}, "sites": [["Cr", "4c", 0.1568, 0.25, 0.0442], ["Sb", "4c", 0.0295, 0.25, 0.6583], ["Se", "4c", 0.1729, 0.25, 0.4837], ["Se", "4c", 0.286, 0.25, 0.2128], ["Se", "4c", 0.4991, 0.25, 0.6076]], "relaxed_in": "r²SCAN+rVV10", "starting_structure": "a calculated one from the Materials Project"}, "values": {"infrared_active_lines": 22, "strongest_line_cm-1": 241, "its_intensity_km_per_mol": 263, "total_intensity_km_per_mol": 1281, "highest_polar_longitudinal_frequency_cm-1": 282, "lines": [{"frequency_cm-1": 35, "symmetry": "Au", "relative_intensity": null, "raman_active": false, "kinetic_energy": "Se 55%, Sb 34%"}, {"frequency_cm-1": 37, "symmetry": "B1u (∥ c)", "relative_intensity": 2, "raman_active": false, "kinetic_energy": "Se 57%, Sb 29%"}, {"frequency_cm-1": 43, "symmetry": "B1u (∥ c)", "relative_intensity": 57, "raman_active": false, "kinetic_energy": "Sb 47%, Se 43%", "motion": "stretches Sb–Se"}, {"frequency_cm-1": 47, "symmetry": "B3u (∥ a)", "relative_intensity": 0, "raman_active": false, "kinetic_energy": "Sb 69%, Se 30%"}, {"frequency_cm-1": 50, "symmetry": "B1g", "relative_intensity": null, "raman_active": true, "kinetic_energy": "Sb 67%, Se 31%"}, {"frequency_cm-1": 55, "symmetry": "B3g", "relative_intensity": null, "raman_active": true, "kinetic_energy": "Sb 71%, Se 28%"}, {"frequency_cm-1": 59, "symmetry": "Ag", "relative_intensity": null, "raman_active": true, "kinetic_energy": "Sb 60%, Se 38%"}, {"frequency_cm-1": 64, "symmetry": "Ag", "relative_intensity": null, "raman_active": true, "kinetic_energy": "Sb 65%, Se 32%"}, {"frequency_cm-1": 67, "symmetry": "B2g", "relative_intensity": null, "raman_active": true, "kinetic_energy": "Sb 62%, Se 37%"}, {"frequency_cm-1": 73, "symmetry": "B2g", "relative_intensity": null, "raman_active": true, "kinetic_energy": "Se 67%, Sb 21%"}, {"frequency_cm-1": 73, "symmetry": "Au", "relative_intensity": null, "raman_active": false, "kinetic_energy": "Se 49%, Sb 39%"}, {"frequency_cm-1": 77, "symmetry": "B2u (∥ b)", "relative_intensity": 23, "raman_active": false, "kinetic_energy": "Sb 45%, Se 45%"}, {"frequency_cm-1": 77, "symmetry": "B3u (∥ a)", "relative_intensity": 5, "raman_active": false, "kinetic_energy": "Se 71%, Cr 23%"}, {"frequency_cm-1": 89, "symmetry": "B2g", "relative_intensity": null, "raman_active": true, "kinetic_energy": "Se 45%, Sb 44%"}, {"frequency_cm-1": 96, "symmetry": "Ag", "relative_intensity": null, "raman_active": true, "kinetic_energy": "Se 69%, Cr 24%"}, {"frequency_cm-1": 98, "symmetry": "B1g", "relative_intensity": null, "raman_active": true, "kinetic_energy": "Se 71%, Cr 21%"}, {"frequency_cm-1": 100, "symmetry": "B3g", "relative_intensity": null, "raman_active": true, "kinetic_energy": "Se 74%, Cr 22%"}, {"frequency_cm-1": 108, "symmetry": "B3u (∥ a)", "relative_intensity": 8, "raman_active": false, "kinetic_energy": "Se 59%, Sb 33%"}, {"frequency_cm-1": 116, "symmetry": "B1u (∥ c)", "relative_intensity": 8, "raman_active": false, "kinetic_energy": "Se 57%, Sb 34%"}, {"frequency_cm-1": 131, "symmetry": "Ag", "relative_intensity": null, "raman_active": true, "kinetic_energy": "Se 84%"}, {"frequency_cm-1": 133, "symmetry": "Au", "relative_intensity": null, "raman_active": false, "kinetic_energy": "Se 95%"}, {"frequency_cm-1": 133, "symmetry": "B2u (∥ b)", "relative_intensity": 36, "raman_active": false, "kinetic_energy": "Se 96%"}, {"frequency_cm-1": 142, "symmetry": "B2g", "relative_intensity": null, "raman_active": true, "kinetic_energy": "Se 86%"}, {"frequency_cm-1": 145, "symmetry": "B1g", "relative_intensity": null, "raman_active": true, "kinetic_energy": "Se 97%"}, {"frequency_cm-1": 146, "symmetry": "B3g", "relative_intensity": null, "raman_active": true, "kinetic_energy": "Se 98%"}, {"frequency_cm-1": 147, "symmetry": "B3u (∥ a)", "relative_intensity": 0, "raman_active": false, "kinetic_energy": "Se 94%"}, {"frequency_cm-1": 154, "symmetry": "Ag", "relative_intensity": null, "raman_active": true, "kinetic_energy": "Se 94%"}, {"frequency_cm-1": 159, "symmetry": "B1u (∥ c)", "relative_intensity": 0, "raman_active": false, "kinetic_energy": "Se 99%"}, {"frequency_cm-1": 163, "symmetry": "B1u (∥ c)", "relative_intensity": 0, "raman_active": false, "kinetic_energy": "Se 95%"}, {"frequency_cm-1": 163, "symmetry": "B2g", "relative_intensity": null, "raman_active": true, "kinetic_energy": "Se 96%"}, {"frequency_cm-1": 163, "symmetry": "B3u (∥ a)", "relative_intensity": 13, "raman_active": false, "kinetic_energy": "Se 92%"}, {"frequency_cm-1": 172, "symmetry": "B2u (∥ b)", "relative_intensity": 60, "raman_active": false, "kinetic_energy": "Se 75%, Sb 24%", "motion": "stretches Sb–Se"}, {"frequency_cm-1": 173, "symmetry": "B3g", "relative_intensity": null, "raman_active": true, "kinetic_energy": "Se 75%, Sb 24%", "motion": "stretches Sb–Se"}, {"frequency_cm-1": 174, "symmetry": "Au", "relative_intensity": null, "raman_active": false, "kinetic_energy": "Se 76%, Sb 24%", "motion": "stretches Sb–Se"}, {"frequency_cm-1": 174, "symmetry": "B1g", "relative_intensity": null, "raman_active": true, "kinetic_energy": "Se 77%, Sb 22%", "motion": "stretches Sb–Se"}, {"frequency_cm-1": 176, "symmetry": "B1u (∥ c)", "relative_intensity": 41, "raman_active": false, "kinetic_energy": "Se 81%, Sb 19%", "motion": "stretches Sb–Se"}, {"frequency_cm-1": 177, "symmetry": "B3u (∥ a)", "relative_intensity": 6, "raman_active": false, "kinetic_energy": "Se 83%", "motion": "stretches Sb–Se"}, {"frequency_cm-1": 181, "symmetry": "B2g", "relative_intensity": null, "raman_active": true, "kinetic_energy": "Se 97%"}, {"frequency_cm-1": 187, "symmetry": "Ag", "relative_intensity": null, "raman_active": true, "kinetic_energy": "Se 87%", "motion": "stretches Sb–Se"}, {"frequency_cm-1": 189, "symmetry": "Ag", "relative_intensity": null, "raman_active": true, "kinetic_energy": "Se 95%"}, {"frequency_cm-1": 190, "symmetry": "B2g", "relative_intensity": null, "raman_active": true, "kinetic_energy": "Se 72%, Sb 27%", "motion": "stretches Sb–Se"}, {"frequency_cm-1": 216, "symmetry": "Ag", "relative_intensity": null, "raman_active": true, "kinetic_energy": "Se 65%, Sb 32%", "motion": "stretches Sb–Se"}, {"frequency_cm-1": 220, "symmetry": "B3u (∥ a)", "relative_intensity": 48, "raman_active": false, "kinetic_energy": "Se 61%, Sb 36%", "motion": "stretches Sb–Se"}, {"frequency_cm-1": 220, "symmetry": "B2g", "relative_intensity": null, "raman_active": true, "kinetic_energy": "Se 62%, Sb 32%", "motion": "stretches Sb–Se"}, {"frequency_cm-1": 222, "symmetry": "B1u (∥ c)", "relative_intensity": 0, "raman_active": false, "kinetic_energy": "Se 61%, Sb 34%", "motion": "stretches Sb–Se"}, {"frequency_cm-1": 235, "symmetry": "B3g", "relative_intensity": null, "raman_active": true, "kinetic_energy": "Cr 75%, Se 25%", "motion": "stretches Cr–Se"}, {"frequency_cm-1": 236, "symmetry": "B1g", "relative_intensity": null, "raman_active": true, "kinetic_energy": "Cr 76%, Se 24%", "motion": "stretches Cr–Se"}, {"frequency_cm-1": 239, "symmetry": "Au", "relative_intensity": null, "raman_active": false, "kinetic_energy": "Cr 74%, Se 26%", "motion": "stretches Cr–Se"}, {"frequency_cm-1": 241, "symmetry": "B2u (∥ b)", "relative_intensity": 100, "raman_active": false, "kinetic_energy": "Cr 74%, Se 26%", "motion": "stretches Cr–Se"}, {"frequency_cm-1": 253, "symmetry": "B2g", "relative_intensity": null, "raman_active": true, "kinetic_energy": "Cr 72%, Se 23%", "motion": "stretches Cr–Se"}, {"frequency_cm-1": 255, "symmetry": "Ag", "relative_intensity": null, "raman_active": true, "kinetic_energy": "Cr 73%, Se 24%", "motion": "stretches Cr–Se"}, {"frequency_cm-1": 259, "symmetry": "B3u (∥ a)", "relative_intensity": 44, "raman_active": false, "kinetic_energy": "Cr 72%, Se 26%", "motion": "stretches Cr–Se"}, {"frequency_cm-1": 261, "symmetry": "B1u (∥ c)", "relative_intensity": 0, "raman_active": false, "kinetic_energy": "Cr 71%, Se 26%", "motion": "stretches Cr–Se"}, {"frequency_cm-1": 270, "symmetry": "Ag", "relative_intensity": null, "raman_active": true, "kinetic_energy": "Cr 88%", "motion": "stretches Cr–Se"}, {"frequency_cm-1": 277, "symmetry": "B2g", "relative_intensity": null, "raman_active": true, "kinetic_energy": "Cr 86%", "motion": "stretches Cr–Se"}, {"frequency_cm-1": 277, "symmetry": "B1u (∥ c)", "relative_intensity": 27, "raman_active": false, "kinetic_energy": "Cr 73%, Se 24%", "motion": "stretches Cr–Se"}, {"frequency_cm-1": 280, "symmetry": "B3u (∥ a)", "relative_intensity": 7, "raman_active": false, "kinetic_energy": "Cr 71%, Se 27%", "motion": "stretches Cr–Se"}]}, "ground_state": {"method": "r²SCAN+rVV10", "program": "dft", "energy_above_hull_meV_per_atom": 0, "magnetic_order": "ferromagnetic"}, "notes_on_the_results": {"notes": ["HSE06 gave no electronic permittivity. The response to a field didn't converge with the k-points of our usual mesh, and no finer one was run. So PBEsol stood in for HSE06, with a U of 2.8 eV on Cr. In our tests PBEsol+U's value was 8 to 34% above HSE06's in seven magnets, and 81% in one with a narrow gap, so it doesn't compare well with another crystal's in HSE06.", "The Born charges, as means over directions and each element's atoms, are 2.11 for Cr, 4.06 for Sb and −2.06 for Se. A line's dipole needn't follow from the mean Born charges, since their principal values run from 0.31 to 3.13 for Cr, from 2.78 to 5.09 for Sb and from −3.15 to −1.22 for Se."]}, "run_times": {"this_property": ["r²SCAN+rVV10 finite-difference Γ-point phonons with their ground state (20 atoms, 48 k-points, spin-polarised): 18 min on 16 vCPUs (AMD EPYC).", "r²SCAN+rVV10 single point with Berry-phase polarisation, 21 runs (20 atoms, 120 k-points, spin-polarised): 4.7 to 11 min each on 16 vCPUs (AMD EPYC), summing to 2.7 h.", "HSE06 single point (20 atoms, 20 k-points, spin-polarised): 76 s on 16 vCPUs (AMD EPYC).", "HSE06 DFPT permittivity and Born charges with their ground state (20 atoms, 20 k-points, spin-polarised): 83 min on 32 vCPUs (AMD EPYC).", "PBEsol+U single point, 7 runs (20 atoms, spin-polarised): from 17 s to 91 s (both of those: 12 k-points, light settings) on 4 vCPUs, summing to 3.9 min.", "PBEsol+U single point (20 atoms, 84 k-points, spin-polarised): 18 s on 16 vCPUs (AMD EPYC).", "PBEsol+U search for the lowest filling of the orbitals (20 atoms, 6 k-points, spin-polarised, light settings): 24 s on 4 vCPUs (AMD EPYC).", "PBEsol+U single point with band energies, 3 runs (20 atoms, 84 k-points, spin-polarised): from 29 s (bands at 7 k-points) to 42 s (bands at 76 k-points) on 16 vCPUs (AMD EPYC), summing to 1.7 min.", "PBEsol+U DFPT permittivity and Born charges with their ground state (20 atoms, 84 k-points, spin-polarised): 50 min on 32 vCPUs (Intel Xeon).", "Together these used 119 vCPU-hours."]}}